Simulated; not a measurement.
{"material": "amorphous B₅₅La₃₆Si₉ oxynitride with 23% N", "family": "silicate glasses and oxynitrides", "design": {"base": "B", "second": "Si", "second_percent": 9, "third": "La", "third_percent": 36, "fourth": null, "fourth_percent": 0, "nitrogen": 23}, "nominal_atomic_percent": {"B": 23.05, "La": 15.09, "N": 13.36, "O": 44.72, "Si": 3.77}, "method": "One cell of this glass, which learned potentials quenched from the melt and DFT then relaxed. One cell's values scatter about the glass's. Springs kept the hot anions from pairing. So fast a quench leaves more disorder than a real glass has, and the composition may really crystallise or unmix. VASP then calculated the cells in r²SCAN+rVV10 at one k-point, without spin. A cell counts as relaxed if no force is over 0.15 eV/Å. A learned potential proposes how the ions follow a strain or a field, and directions in which it slides are pinned. That can leave one cell's modulus a fifth too high. The moduli are Voigt's averages, an upper bound. Neighbours are counted within 1.32 times the cation's usual distance to its three nearest anions, and their means are over the cations. The mean bond length averages each kind of bond's median. The formation energy is from the elements' crystals and molecules, whose runs had their own cutoff and k-meshes, with no correction. The electrons' responses are plain r²SCAN's. The spectrum is of independent electrons on a finer mesh, with the empty bands raised by HSE06's shift. Tauc's line is fitted where α is 30,000 to 200,000 per cm, and no gap is given where it ends well below the cells' lowest transitions. The index is at 633 nm, from ε∞ in a finite field, with that spectrum's dispersion.", "check_against_measurements": {"summary": "Against measurements on dense films and bulk glasses of oxides and oxynitrides, this method's mean error, and its root-mean-square error in a change, were: density 1% low and 5% (45 cases); Young's modulus 18% low and 21% (29 cases); index 1% high and 3% (34 cases); dielectric constant κ 3% low and 37% (76 cases); Tauc gap 13% low and 23% (31 cases, and 1 with no value). Over amorphous materials of all sorts, they were 1% high and 2% for 50 bond lengths, and 1% high and 13% for 53 coordination numbers. No formation energy or thermal conductivity was compared.", "properties": {"density": {"bar": "met", "least_change_taken_as_resolved": "12%"}, "Young's modulus": {"bar": "missed, with an error in a change of 21% (23% among films), against a bar of 11% and 64% for predicting no change", "least_change_taken_as_resolved": "26%"}, "refractive index": {"bar": "missed, with an error in a change of 4.1% among films, against a bar of 3.5% and 19% for predicting no change", "least_change_taken_as_resolved": "7%"}, "dielectric constant κ": {"bar": "missed, with an error in a change of 37% (45% among films), against a bar of 15% and 90% for predicting no change", "least_change_taken_as_resolved": "57%"}, "Tauc gap": {"bar": "missed, with an error in a change of 23%, against a bar of 9% and 39% for predicting no change", "least_change_taken_as_resolved": "26%"}, "mean bond length": {"bar": "missed, with an error in a change of 2.7% among films, against a bar of 2% and 22% for predicting no change", "least_change_taken_as_resolved": "4%"}, "mean coordination number": {"bar": "missed, with an error in a change of 13% (15% among films), against a bar of 10% and 69% for predicting no change", "least_change_taken_as_resolved": "17%"}}}, "atoms_in_the_cell": {"B": 22, "La": 15, "N": 13, "O": 44, "Si": 4}, "density_g_per_cm3": 4.332, "youngs_modulus_gpa": 72.022, "mean_coordination": 4.78, "mean_bond_length_angstrom": 2.093, "formation_energy_ev_per_atom": -2.694, "static_dielectric_constant": 12.384, "refractive_index": 1.878, "tauc_gap_ev": 4.727, "bulk_modulus_gpa": 71.019, "shear_modulus_gpa": 27.056, "electronic_dielectric_constant": 3.44, "hse06_gap_between_levels_at_gamma_ev": 4.551, "failures": [], "structure_from_the_learned_potential": {"cubic_cell_side_angstrom": 10.859, "positions_angstrom": {"B": [[1.768, 9.582, 6.929], [2.647, 3.085, 8.956], [2.187, 5.161, 1.369], [7.502, 0.175, 0.668], [4.381, 5.941, 2.282], [4.145, 1.114, 0.634], [10.081, 7.414, 8.202], [2.85, 10.315, 1.421], [0.864, 6.217, 7.219], [0.258, 4.341, 2.787], [10.512, 5.635, 4.777], [9.191, 9.262, 2.044], [2.056, 1.901, 6.987], [6.585, 7.809, 4.698], [5.487, 1.345, 4.703], [0.675, 0.509, 0.263], [4.021, 7.274, 4.309], [7.052, 3.244, 4.137], [8.308, 0.339, 4.821], [5.453, 7.731, 10.357], [1.583, 6.873, 4.936], [3.294, 6.209, 6.539]], "La": [[5.668, 9.799, 6.345], [8.073, 5.973, 2.345], [10.188, 0.099, 8.116], [0.993, 8.235, 1.795], [5.33, 3.419, 6.813], [10.618, 4.692, 10.335], [3.245, 10.042, 9.383], [8.155, 8.544, 10.263], [9.826, 2.774, 5.602], [2.286, 0.274, 4.588], [3.789, 5.658, 9.485], [9.536, 8.488, 5.222], [9.247, 1.915, 1.814], [5.594, 3.287, 1.455], [5.772, 9.61, 2.571]], "N": [[1.583, 4.092, 2.102], [8.19, 10.073, 1.469], [3.451, 2.1, 1.4], [7.361, 0.02, 10.119], [2.994, 6.79, 5.257], [0.133, 4.41, 4.204], [5.146, 8.041, 4.644], [10.796, 6.266, 8.323], [1.674, 10.402, 0.574], [9.409, 8.535, 8.087], [0.527, 6.33, 5.824], [4.146, 10.575, 0.83], [6.208, 7.022, 9.329]], "O": [[4.092, 7.965, 10.115], [6.757, 2.225, 8.652], [8.707, 3.087, 10.464], [3.116, 2.205, 6.218], [1.179, 1.694, 3.169], [7.628, 4.613, 8.531], [2.751, 9.721, 2.657], [7.307, 7.792, 3.515], [3.719, 6.936, 2.946], [10.387, 0.23, 10.457], [5.612, 5.5, 2.526], [7.293, 10.392, 4.443], [5.815, 2.508, 3.964], [2.239, 6.176, 7.511], [8.971, 0.143, 6.026], [3.938, 3.397, 8.674], [8.368, 5.971, 10.666], [1.289, 9.602, 8.225], [7.009, 1.28, 1.379], [5.266, 10.851, 8.448], [7.457, 3.599, 5.366], [10.063, 4.447, 1.88], [4.7, 0.365, 4.189], [8.781, 1.391, 4.044], [10.073, 9.593, 3.038], [0.89, 9.546, 5.887], [5.923, 4.695, 10.496], [1.902, 3.976, 9.656], [1.487, 6.103, 0.677], [0.771, 1.893, 0.683], [9.436, 7.984, 1.436], [5.019, 1.621, 10.483], [1.088, 7.457, 3.839], [7.626, 3.617, 2.944], [4.439, 5.664, 6.972], [9.326, 2.589, 7.962], [5.886, 1.3, 5.995], [3.125, 9.814, 6.735], [6.057, 8.12, 0.663], [2.065, 1.922, 8.416], [7.235, 7.996, 5.88], [3.616, 5.257, 1.279], [9.376, 6.257, 4.382], [0.864, 1.456, 6.451]], "Si": [[6.123, 0.912, 9.449], [7.046, 5.608, 9.752], [8.148, 3.082, 8.947], [1.883, 2.399, 1.879]]}}, "structure_relaxed_by_dft": {"cubic_cell_side_angstrom": 10.836, "positions_angstrom": {"B": [[1.773, 9.498, 6.906], [2.691, 3.047, 8.948], [2.192, 5.139, 1.345], [7.483, 0.166, 0.684], [4.375, 5.919, 2.271], [4.126, 1.124, 0.627], [10.021, 7.401, 8.166], [2.833, 10.295, 1.438], [0.854, 6.212, 7.201], [0.236, 4.359, 2.76], [10.459, 5.619, 4.747], [9.216, 9.252, 2.039], [2.11, 1.855, 7.003], [6.546, 7.796, 4.662], [5.463, 1.37, 4.699], [0.667, 0.504, 0.271], [3.992, 7.284, 4.272], [7.045, 3.258, 4.122], [8.303, 0.364, 4.851], [5.43, 7.741, 10.336], [1.578, 6.799, 4.902], [3.293, 6.22, 6.521]], "La": [[5.639, 9.762, 6.345], [8.047, 5.971, 2.323], [10.195, 0.09, 8.112], [1.025, 8.178, 1.771], [5.365, 3.434, 6.79], [10.602, 4.634, 10.296], [3.227, 10.044, 9.367], [8.151, 8.544, 10.256], [9.83, 2.786, 5.646], [2.266, 0.263, 4.579], [3.767, 5.669, 9.468], [9.455, 8.479, 5.2], [9.218, 1.85, 1.833], [5.583, 3.281, 1.438], [5.769, 9.629, 2.546]], "N": [[1.572, 4.097, 2.096], [8.239, 10.105, 1.488], [3.431, 2.129, 1.357], [7.354, 0.027, 10.113], [2.987, 6.791, 5.237], [0.074, 4.377, 4.179], [5.114, 8.062, 4.593], [10.753, 6.258, 8.3], [1.653, 10.382, 0.603], [9.355, 8.532, 8.054], [0.528, 6.274, 5.803], [4.115, 10.569, 0.84], [6.161, 7.032, 9.308]], "O": [[4.054, 7.974, 10.116], [6.763, 2.197, 8.606], [8.607, 3.097, 10.497], [3.151, 2.174, 6.215], [1.164, 1.686, 3.166], [7.573, 4.609, 8.5], [2.736, 9.687, 2.678], [7.297, 7.798, 3.495], [3.696, 6.92, 2.911], [10.35, 0.231, 10.435], [5.61, 5.485, 2.538], [7.329, 10.347, 4.469], [5.777, 2.552, 3.973], [2.237, 6.205, 7.497], [8.961, 0.198, 6.069], [3.966, 3.409, 8.652], [8.352, 5.99, 10.616], [1.291, 9.526, 8.209], [6.919, 1.222, 1.429], [5.261, 10.806, 8.436], [7.465, 3.61, 5.35], [10.04, 4.519, 1.838], [4.685, 0.387, 4.17], [8.781, 1.407, 4.067], [10.098, 9.558, 3.045], [0.893, 9.48, 5.858], [5.904, 4.705, 10.479], [1.895, 3.933, 9.604], [1.518, 6.079, 0.611], [0.747, 1.896, 0.686], [9.435, 7.972, 1.425], [5.013, 1.621, 10.445], [1.077, 7.289, 3.754], [7.618, 3.598, 2.918], [4.435, 5.661, 6.952], [9.363, 2.656, 8.019], [5.898, 1.297, 5.979], [3.134, 9.737, 6.723], [6.052, 8.132, 0.665], [2.164, 1.831, 8.441], [7.176, 7.951, 5.866], [3.626, 5.213, 1.272], [9.325, 6.26, 4.375], [0.895, 1.438, 6.486]], "Si": [[6.118, 0.904, 9.43], [7.015, 5.626, 9.719], [8.115, 3.093, 8.953], [1.87, 2.406, 1.879]]}}, "run_times": ["melt and quench on the learned potential PET-MAD-S 1.6 (with VASP's single points, to correct its pressure), 6 runs (98 to 102 atoms): 3,812 to 7,224 s each on 4 vCPUs (AMD EPYC, Intel Xeon).", "r²SCAN+rVV10 relaxation in VASP, 6 runs (98 to 102 atoms): 283 to 972 s each on 16 vCPUs (AMD EPYC, Intel Xeon).", "r²SCAN response to a field in VASP, 4 runs (98 to 102 atoms): 853 to 4,982 s each on 16 vCPUs (AMD EPYC, Intel Xeon).", "r²SCAN+rVV10 force constants in VASP, 4 runs (98 to 102 atoms): 808 to 1,060 s each on 16 vCPUs (AMD EPYC).", "r²SCAN+rVV10 elastic constants in VASP, 6 runs (98 to 102 atoms): 1,021 to 2,117 s each on 16 vCPUs (AMD EPYC, Intel Xeon).", "HSE06 levels in VASP, 4 runs (98 to 102 atoms): 138 to 253 s each on 16 vCPUs (AMD EPYC, Intel Xeon).", "r²SCAN optical spectrum in VASP, 4 runs (98 to 102 atoms): 511 to 1,601 s each on 16 vCPUs (AMD EPYC, Intel Xeon)."]}